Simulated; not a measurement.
{"material": "Au(111) on Al₂O₃(100) (β-gallia structure)", "family": "metal films on oxides and halides", "design": {"metal": "Au(111)", "substrate": "theta-Al2O3(100)"}, "interface": "Au(111) on Al₂O₃(100) (β-gallia structure)", "metal_structure": "fcc", "model": "A clean film on a clean face, at 0 K. It is strained to a common cell with at least six of its atoms to a layer, and never to a smaller one or a multiple of that, even where the two lattices match, so it usually meets the face at many different sites. The work of adhesion is the work to part them, or twice the metal's surface energy if that is less. The contact angle follows from it by the Young–Dupré equation.", "method": "r²SCAN+rVV10 with PAW at 450 eV, in the DFT code. The learned potential PET-MAD searched for the face's reconstruction and the film's placing, and DFT relaxed the lowest that it found, with the ceramic's lower half held and the film's outer layers rigid. There is no dipole correction. Each material's crystal and surface energy, and an insulator's band edges, were calculated once beforehand, and aren't among this design's timed runs.", "check_against_measurements": {"summary": "The work of adhesion was compared with published wetting, mostly read at second hand (Harding 1970, Ogino 1973, Li 1992, Gladkikh 2015, and others). Nearly all is of liquid drops, whose works were divided by 0.78, the median ratio of the liquids' measured tensions to the calculated surface energies. On 46 pairs, changes were 0.73 J/m² off, against 0.84 for predicting none, but changes of substrate alone were no better than predicting none, and Fe, Co and Ni on silica came out about 1 J/m² too low. So the least change is supported only for a change of metal. A single contact angle, fitted to all pairs, does better, at 0.60. Pairs that reacted in the laboratory were left out, though some are allowed here, such as Ti on MgO. The angle was not scored, and the height and the barrier are unchecked. Three pairs that were found later, on Y₂O₃ and BaTiO₃, were missed by 0.4 to 0.6 J/m², and leave those figures nearly as they are. Only 16 of the listed crystals were compared, so the rest are unchecked, as are films of Sb, Bi and compounds.", "properties": {"work of adhesion": {"bar": "missed, with an error in a change of 0.73 J/m² where at most 0.45 was allowed, and 73% of signs right where 80% were needed", "least_change_taken_as_resolved": "0.8 J/m²"}}, "failed": {"a work of adhesion's change between two substrates": "an error in a change of 0.68 J/m², against a bar of 0.45 and 0.60 for predicting no change"}}, "known_limit": "The work to part is the strained film's, while the metal's surface energy is the unstrained one. The contact angle, the cap on the work of adhesion and any interface energy therefore mix the two, and may be biased where the strain changes the film's area by over 5%, as it does in this cell. The size of that bias wasn't calculated.", "work_of_adhesion_J_per_m2": 0.53, "work_to_part_J_per_m2": 0.53, "work_to_part_before_sides_relax_J_per_m2": 0.54, "work_to_part_by_PET_MAD_J_per_m2": 0.07, "given_back_as_sides_relax_J_per_m2": {"film": 0.0, "ceramic": 0.01}, "contact_angle_degrees": 125, "metal_surface_energy_J_per_m2": 1.22, "ceramic_surface_energy_mean_of_both_faces_J_per_m2": 1.01, "first_layer_above_highest_ceramic_atom_angstrom": 2.98, "first_layer_to_nearest_ceramic_atom": {"Au–O": {"least_angstrom": 3.0, "mean_angstrom": 3.19, "film_atoms": 12, "film_atoms_near_the_least": 10, "near_means_within_angstrom": 0.35}, "Au–Al": {"least_angstrom": 3.24, "mean_angstrom": 3.62, "film_atoms": 12, "film_atoms_near_the_least": 5, "near_means_within_angstrom": 0.35}}, "in_the_top_angstrom_of_a_cell_of_the_bare_face": "2 O and 2 Al", "area_angstrom2": 81.5, "film_principal_strains": [-0.0323, -0.0359], "angle_as_laid_between_film_shortest_in_plane_bond_and_face_shortest_repeat_degrees": 30.1, "k_mesh": [5, 2, 1], "electron_barrier_with_HSE06_edges_eV": 3.64, "ceramic_HSE06_gap_on_its_mesh_eV": 6.62, "barrier_range_over_the_middle_atoms_eV": 0.22, "barrier_definition": "The bulk's HSE06 conduction edge, lined up on the electrostatic potential at the slab's middle atoms, less the slab's r²SCAN+rVV10 Fermi level. The range is the span of those atoms' line-ups. That span is between single sites of a thin, relaxed slab, and isn't the mean's error. In 173 test designs the innermost atoms alone moved the mean by at most about 0.25 eV.", "bulk_HSE06_and_r2SCAN_edges_seconds_on_16_CPUs": 48, "crystals": ["Al₂O₃ is indexed in C2/m, with a = 11.780 Å, b = 2.905 Å, c = 5.611 Å, β = 104.1°, as DFT relaxed it. It started from the Crystallography Open Database's entry 1200005, which PET-MAD relaxed first."], "structure_relaxed_by_PET_MAD": {"cell_angstrom": [[0.0, 5.611, 0.0], [-14.524, 0.0, 0.0], [0.0, 0.0, 31.394]], "elements": ["O", "O", "O", "O", "O", "O", "O", "O", "O", "O", "Al", "Al", "Al", "Al", "Al", "Al", "Al", "Al", "Al", "Al", "O", "O", "O", "O", "O", "O", "O", "O", "O", "O", "Al", "Al", "Al", "Al", "Al", "Al", "Al", "Al", "Al", "Al", "O", "O", "O", "O", "O", "O", "O", "O", "O", "O", "O", "O", "O", "O", "O", "O", "O", "O", "O", "O", "Al", "Al", "Al", "Al", "Al", "Al", "Al", "Al", "Al", "Al", "O", "O", "O", "O", "O", "O", "O", "O", "O", "O", "Al", "Al", "Al", "Al", "Al", "Al", "Al", "Al", "Al", "Al", "O", "O", "O", "O", "O", "O", "O", "O", "O", "O", "Au", "Au", "Au", "Au", "Au", "Au", "Au", "Au", "Au", "Au", "Au", "Au", "Au", "Au", "Au", "Au", "Au", "Au", "Au", "Au", "Au", "Au", "Au", "Au", "Au", "Au", "Au", "Au", "Au", "Au", "Au", "Au", "Au", "Au", "Au", "Au", "Au", "Au", "Au", "Au", "Au", "Au", "Au", "Au", "Au", "Au", "Au", "Au"], "positions_angstrom": [[-11.619, 2.686, 5.5], [-8.714, 2.686, 5.5], [-5.81, 2.686, 5.5], [-2.905, 2.686, 5.5], [0.0, 2.686, 5.5], [-11.619, 0.238, 5.529], [-8.714, 0.238, 5.529], [-5.81, 0.238, 5.529], [-2.905, 0.238, 5.529], [0.0, 0.238, 5.529], [-10.167, 1.467, 5.748], [-7.262, 1.467, 5.748], [-4.357, 1.467, 5.748], [-1.452, 1.467, 5.748], [-13.072, 1.467, 5.748], [-11.62, 4.261, 6.349], [-8.715, 4.261, 6.349], [-5.81, 4.261, 6.349], [-2.905, 4.261, 6.349], [-0.0, 4.261, 6.349], [-10.167, 4.24, 7.364], [-7.262, 4.24, 7.364], [-4.357, 4.24, 7.364], [-1.453, 4.24, 7.364], [-13.072, 4.24, 7.364], [-10.167, 1.496, 7.562], [-7.262, 1.496, 7.562], [-4.357, 1.496, 7.562], [-1.453, 1.496, 7.562], [-13.072, 1.496, 7.562], [-11.62, 1.459, 8.522], [-8.715, 1.459, 8.522], [-5.81, 1.459, 8.522], [-2.905, 1.459, 8.522], [-0.0, 1.459, 8.522], [-10.167, 4.338, 9.262], [-7.262, 4.338, 9.262], [-4.357, 4.338, 9.262], [-1.452, 4.338, 9.262], [-13.072, 4.338, 9.262], [-11.619, 5.516, 9.298], [-8.714, 5.516, 9.298], [-5.81, 5.516, 9.298], [-2.905, 5.516, 9.298], [0.0, 5.516, 9.298], [-11.619, 2.982, 9.436], [-8.714, 2.982, 9.436], [-5.81, 2.982, 9.436], [-2.905, 2.982, 9.436], [0.0, 2.982, 9.436], [-10.166, 4.168, 11.197], [-7.262, 4.169, 11.197], [-4.356, 4.168, 11.197], [-1.452, 4.168, 11.196], [-13.071, 4.168, 11.196], [-10.166, 1.655, 11.315], [-7.261, 1.655, 11.315], [-4.356, 1.656, 11.314], [-1.451, 1.656, 11.314], [-13.071, 1.656, 11.314], [-11.618, 2.827, 11.385], [-8.713, 2.827, 11.386], [-5.809, 2.827, 11.385], [-2.904, 2.827, 11.384], [0.001, 2.827, 11.384], [-10.163, 0.095, 12.096], [-7.26, 0.095, 12.096], [-4.355, 0.096, 12.094], [-1.45, 0.095, 12.092], [-13.069, 0.096, 12.094], [-11.617, 0.058, 13.069], [-8.712, 0.059, 13.072], [-5.807, 0.058, 13.07], [-2.902, 0.06, 13.068], [0.002, 0.059, 13.068], [-11.618, 2.92, 13.281], [-8.713, 2.919, 13.283], [-5.809, 2.92, 13.281], [-2.903, 2.92, 13.281], [0.0, 2.92, 13.28], [-10.167, 2.9, 14.288], [-7.26, 2.899, 14.289], [-4.356, 2.9, 14.286], [-1.451, 2.901, 14.286], [-13.071, 2.9, 14.285], [-11.617, 0.084, 14.895], [-8.712, 0.085, 14.901], [-5.807, 0.084, 14.896], [-2.903, 0.085, 14.893], [0.003, 0.085, 14.892], [-10.169, 1.313, 15.112], [-7.259, 1.312, 15.113], [-4.356, 1.312, 15.11], [-1.451, 1.315, 15.117], [-13.071, 1.311, 15.109], [-10.165, 4.475, 15.138], [-7.259, 4.474, 15.138], [-4.352, 4.474, 15.139], [-1.45, 4.477, 15.138], [-13.071, 4.473, 15.139], [-11.094, 4.866, 18.367], [-11.09, 7.671, 18.383], [-13.515, 6.268, 18.376], [-15.934, 4.862, 18.38], [-13.511, 9.073, 18.395], [-15.934, 7.671, 18.386], [-18.353, 6.269, 18.373], [-20.776, 4.867, 18.367], [-18.358, 9.074, 18.397], [-20.78, 7.672, 18.387], [-8.673, 6.267, 18.34], [-8.673, 9.075, 18.384], [-9.468, 4.859, 20.97], [-9.468, 7.662, 20.969], [-11.888, 6.26, 20.973], [-14.31, 4.859, 20.976], [-11.887, 9.067, 20.973], [-14.31, 7.663, 20.975], [-16.732, 6.26, 20.974], [-19.155, 4.859, 20.976], [-16.732, 9.066, 20.974], [-19.154, 7.662, 20.974], [-21.575, 6.26, 20.972], [-21.574, 9.068, 20.971], [-7.85, 4.849, 23.527], [-7.85, 7.655, 23.527], [-10.271, 6.252, 23.527], [-12.691, 4.849, 23.527], [-10.271, 9.058, 23.527], [-12.691, 7.655, 23.527], [-15.112, 6.252, 23.527], [-17.533, 4.849, 23.527], [-15.112, 9.058, 23.527], [-17.533, 7.655, 23.527], [-19.953, 6.252, 23.527], [-19.953, 9.058, 23.527], [-11.078, 4.849, 25.894], [-11.078, 7.655, 25.894], [-13.498, 6.252, 25.894], [-15.919, 4.849, 25.894], [-13.498, 9.058, 25.894], [-15.919, 7.655, 25.894], [-18.34, 6.252, 25.894], [-20.76, 4.849, 25.894], [-18.34, 9.058, 25.894], [-20.76, 7.655, 25.894], [-8.657, 6.252, 25.894], [-8.657, 9.058, 25.894]]}, "structure_relaxed_by_DFT": {"cell_angstrom": [[0.0, 5.611, 0.0], [-14.524, 0.0, 0.0], [0.0, 0.0, 31.394]], "elements": ["O", "O", "O", "O", "O", "O", "O", "O", "O", "O", "Al", "Al", "Al", "Al", "Al", "Al", "Al", "Al", "Al", "Al", "O", "O", "O", "O", "O", "O", "O", "O", "O", "O", "Al", "Al", "Al", "Al", "Al", "Al", "Al", "Al", "Al", "Al", "O", "O", "O", "O", "O", "O", "O", "O", "O", "O", "O", "O", "O", "O", "O", "O", "O", "O", "O", "O", "Al", "Al", "Al", "Al", "Al", "Al", "Al", "Al", "Al", "Al", "O", "O", "O", "O", "O", "O", "O", "O", "O", "O", "Al", "Al", "Al", "Al", "Al", "Al", "Al", "Al", "Al", "Al", "O", "O", "O", "O", "O", "O", "O", "O", "O", "O", "Au", "Au", "Au", "Au", "Au", "Au", "Au", "Au", "Au", "Au", "Au", "Au", "Au", "Au", "Au", "Au", "Au", "Au", "Au", "Au", "Au", "Au", "Au", "Au", "Au", "Au", "Au", "Au", "Au", "Au", "Au", "Au", "Au", "Au", "Au", "Au", "Au", "Au", "Au", "Au", "Au", "Au", "Au", "Au", "Au", "Au", "Au", "Au"], "positions_angstrom": [[-11.619, 2.686, 5.5], [-8.714, 2.686, 5.5], [-5.81, 2.686, 5.5], [-2.905, 2.686, 5.5], [0.0, 2.686, 5.5], [-11.619, 0.238, 5.529], [-8.714, 0.238, 5.529], [-5.81, 0.238, 5.529], [-2.905, 0.238, 5.529], [0.0, 0.238, 5.529], [-10.167, 1.467, 5.748], [-7.262, 1.467, 5.748], [-4.357, 1.467, 5.748], [-1.452, 1.467, 5.748], [-13.072, 1.467, 5.748], [-11.62, 4.261, 6.349], [-8.715, 4.261, 6.349], [-5.81, 4.261, 6.349], [-2.905, 4.261, 6.349], [-0.0, 4.261, 6.349], [-10.167, 4.24, 7.364], [-7.262, 4.24, 7.364], [-4.357, 4.24, 7.364], [-1.453, 4.24, 7.364], [-13.072, 4.24, 7.364], [-10.167, 1.496, 7.562], [-7.262, 1.496, 7.562], [-4.357, 1.496, 7.562], [-1.453, 1.496, 7.562], [-13.072, 1.496, 7.562], [-11.62, 1.459, 8.522], [-8.715, 1.459, 8.522], [-5.81, 1.459, 8.522], [-2.905, 1.459, 8.522], [-0.0, 1.459, 8.522], [-10.167, 4.338, 9.262], [-7.262, 4.338, 9.262], [-4.357, 4.338, 9.262], [-1.452, 4.338, 9.262], [-13.072, 4.338, 9.262], [-11.619, 5.516, 9.298], [-8.714, 5.516, 9.298], [-5.81, 5.516, 9.298], [-2.905, 5.516, 9.298], [0.0, 5.516, 9.298], [-11.619, 2.982, 9.436], [-8.714, 2.982, 9.436], [-5.81, 2.982, 9.436], [-2.905, 2.982, 9.436], [0.0, 2.982, 9.436], [-10.167, 4.165, 11.197], [-7.262, 4.165, 11.197], [-4.357, 4.165, 11.196], [-1.452, 4.165, 11.196], [-13.073, 4.165, 11.196], [-10.167, 1.65, 11.316], [-7.262, 1.65, 11.316], [-4.357, 1.65, 11.316], [-1.453, 1.65, 11.315], [-13.073, 1.65, 11.316], [-11.619, 2.821, 11.386], [-8.715, 2.821, 11.386], [-5.81, 2.821, 11.386], [-2.905, 2.822, 11.386], [-0.0, 2.822, 11.386], [-10.167, 0.092, 12.104], [-7.264, 0.092, 12.104], [-4.358, 0.092, 12.101], [-1.453, 0.093, 12.099], [-13.073, 0.092, 12.101], [-11.621, 0.056, 13.07], [-8.715, 0.058, 13.074], [-5.809, 0.056, 13.07], [-2.904, 0.057, 13.07], [-0.002, 0.057, 13.07], [-11.621, 2.917, 13.267], [-8.715, 2.917, 13.268], [-5.809, 2.917, 13.267], [-2.904, 2.916, 13.269], [-0.002, 2.916, 13.269], [-10.167, 2.899, 14.276], [-7.262, 2.899, 14.276], [-4.358, 2.897, 14.276], [-1.453, 2.899, 14.279], [-13.072, 2.897, 14.276], [-11.62, 0.082, 14.897], [-8.715, 0.086, 14.904], [-5.811, 0.082, 14.897], [-2.907, 0.084, 14.896], [0.001, 0.083, 14.895], [-10.171, 1.315, 15.091], [-7.258, 1.315, 15.091], [-4.356, 1.311, 15.091], [-1.452, 1.315, 15.097], [-13.073, 1.311, 15.091], [-10.169, 4.471, 15.118], [-7.262, 4.471, 15.117], [-4.355, 4.469, 15.119], [-1.453, 4.473, 15.123], [-13.075, 4.469, 15.119], [-11.093, 4.858, 18.096], [-11.091, 7.661, 18.097], [-13.514, 6.262, 18.101], [-15.934, 4.855, 18.097], [-13.511, 9.068, 18.098], [-15.935, 7.662, 18.092], [-18.354, 6.261, 18.101], [-20.776, 4.859, 18.096], [-18.359, 9.067, 18.098], [-20.778, 7.661, 18.097], [-8.673, 6.256, 18.1], [-8.673, 9.065, 18.102], [-9.474, 4.856, 20.666], [-9.473, 7.663, 20.661], [-11.895, 6.259, 20.663], [-14.316, 4.857, 20.661], [-11.893, 9.064, 20.655], [-14.316, 7.664, 20.657], [-16.738, 6.259, 20.66], [-19.158, 4.857, 20.664], [-16.736, 9.064, 20.652], [-19.157, 7.664, 20.658], [-21.578, 6.259, 20.667], [-21.576, 9.064, 20.656], [-7.848, 4.853, 23.128], [-7.848, 7.659, 23.128], [-10.268, 6.256, 23.128], [-12.689, 4.853, 23.128], [-10.268, 9.062, 23.128], [-12.689, 7.659, 23.128], [-15.11, 6.256, 23.128], [-17.53, 4.853, 23.128], [-15.11, 9.062, 23.128], [-17.53, 7.659, 23.128], [-19.951, 6.256, 23.128], [-19.951, 9.062, 23.128], [-11.075, 4.853, 25.495], [-11.075, 7.659, 25.495], [-13.496, 6.256, 25.495], [-15.916, 4.853, 25.495], [-13.496, 9.062, 25.495], [-15.916, 7.659, 25.495], [-18.337, 6.256, 25.495], [-20.758, 4.853, 25.495], [-18.337, 9.062, 25.495], [-20.758, 7.659, 25.495], [-8.654, 6.256, 25.495], [-8.654, 9.062, 25.495]]}, "run_times": ["search of a film's placings with PET-MAD (148 atoms): 71 s on 16 vCPUs (AMD EPYC).", "r²SCAN+rVV10 relaxation of a slab, 5 runs (48 to 148 atoms): 54 to 705 s each on 16 vCPUs (AMD EPYC, Intel Xeon).", "r²SCAN+rVV10 levels of a slab (148 atoms): 139 s on 16 vCPUs (Intel Xeon)."]}